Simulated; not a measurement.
{"formula": "Mn3NiPt12", "space_group": "P4/mmm", "property": "magnetocrystalline anisotropy and orbital moments", "method": {"name": "r²SCAN with spin–orbit coupling, in the projected form, by second variation, summed by tetrahedra", "program": "dft", "known_error": "On 20 ferromagnetic metals in our tests, given their measured structures and orders, it had the measured easy direction for 16 and the anisotropy constant within a factor of two for 10, but another order can reverse its sign. r²SCAN has no unique form for spins that can tilt. On 60 random magnets with small cells, in the DFT code but with smearing, older PAW data and coarser k-meshes, the spin–orbit part in its multicollinear form, which we trust less, differed from the projected form's by a median of 21%, and had the other sign for 6. In the projected form, second variation came within 10% of self-consistent runs for 56 of the 58 of those that had both."}, "notes": ["With so heavy an element, second variation can be a third off a self-consistent result.", "The anisotropy is for 0 K, and includes the dipolar energy. We haven't tested the orbital moments against measurements.", "An element's sites are numbered as they come in the structure.", "The remaining notes are on the crystal's structure and ground state.", "r²SCAN can give a metal moments that are too large, or that the real one lacks, and can choose the wrong order."], "structure": {"cell": {"a": 3.894, "c": 15.602}, "sites": [["Mn", "1a", 0, 0, 0], ["Mn", "2g", 0, 0, 0.252], ["Ni", "1b", 0, 0, 0.5], ["Pt", "1c", 0.5, 0.5, 0], ["Pt", "1d", 0.5, 0.5, 0.5], ["Pt", "2h", 0.5, 0.5, 0.2518], ["Pt", "4i", 0, 0.5, 0.1259], ["Pt", "4i", 0, 0.5, 0.3773]], "relaxed_in": "r²SCAN", "starting_structure": "a calculated one from the Alexandria database"}, "values": {"anisotropy_constant_MJ_per_m3": -2.31, "anisotropy_energy_meV_per_magnetic_atom": -0.85, "easy_plane_at_right_angles_to": "c", "direction_is_clear_of_the_k_point_error": true, "field_that_turns_it_out_of_the_plane_T": 7.4, "spin_magnetisation_T": 0.79, "orbital_moments_μB": {"spins along c": {"Mn1": 0.02, "Mn2": 0.024, "Ni": 0.044, "Pt1": 0.03, "Pt2": 0.055, "Pt3": 0.025, "Pt4": 0.026, "Pt5": 0.033}, "spins along a": {"Mn1": 0.02, "Mn2": 0.026, "Ni": 0.048, "Pt1": 0.028, "Pt2": 0.041, "Pt3": 0.023, "Pt4": 0.029, "Pt5": 0.035}}}, "ground_state": {"method": "r²SCAN", "program": "dft", "energy_above_hull_meV_per_atom": 8, "magnetic_order": "ferromagnetic"}, "notes_on_the_results": {"notes": ["Spin–orbit coupling is added to the collinear state by second variation. In r²SCAN the spin moments within atomic spheres are Mn1 4.07, Mn2 4.06, Ni 1.16, Pt1 0.26, Pt2 0.23, Pt3 0.24, Pt4 0.25, Pt5 0.21 μB. The magnetic atoms are taken to be those of Mn1, Mn2 and Ni.", "The spins lie in the plane at right angles to c. Along c they cost 0.85 meV per magnetic atom more, so K = −2.31 MJ/m³, to within about 0.12 from the k-points and how they are summed.", "In meV per magnetic atom, the energy along a less that along c is made of −0.90 from spin–orbit coupling in second variation with smearing, +0.06 from removing the smearing and −0.01 from the dipolar fields between the atoms (without a sample's shape). Half the change in each element's spin–orbit energy is Mn −0.01, Ni −0.06, Pt −0.84. That splits what two elements cause together equally between them, and would add up to the first part if second order were exact.", "Orbital moments are means over a site's atoms, projected on orthogonalised (Löwdin) atomic orbitals, in second variation, and positive where parallel to the atom's spin.", "As a magnet it has no easy axis, and so no magnetic hardness.", "The dipolar part is summed over the spin density of the run without spin–orbit coupling. It leaves out each atom's field on itself, taking an atom to be all the points that lie nearest to it.", "In its projected form, r²SCAN sees the spin density only along the direction that is being tested, so a tilt of the spins away from that direction has no exchange field.", "The moments in this calculation differ from the ground state's by up to 0.19 μB, so it may be in another electronic state, with another anisotropy.", "The finest k-mesh has 5,400 points. The directions' energies are summed on it by tetrahedra, which have no smearing but converge more slowly with the k-mesh. The density, the spin and orbital moments and the elements' shares have a Gaussian smearing of 0.1 eV. The PAW data and the cutoff, of 627 eV, are the defaults of the DFT code."]}, "run_times": {"this_property": ["r²SCAN single point (16 atoms, 200 k-points, spin-polarised): 39 s on 8 vCPUs (Intel Xeon).", "NumPy and SciPy, dipolar sum over the spin density: 6 s on 8 vCPUs (Intel Xeon).", "r²SCAN single point with force-theorem magnetic anisotropy, continued from the converged state, 2 runs (16 atoms, 200 k-points, spin-polarised): 4.2 min (1,600-point k-mesh for the non-self-consistent bands) and 9.7 min (5,400-point k-mesh for the non-self-consistent bands) on 8 vCPUs (Intel Xeon).", "Together these used 1.9 vCPU-hours."]}}